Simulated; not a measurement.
{"formula": "Cu2ZnSnS4", "space_group": "I-42m", "property": "point defect", "of": {"defect": "Cu vacancy"}, "method": {"name": "r²SCAN supercell at one k-point, searched from several starting structures in PBEsol, corrected for its size, and set against HSE06's band edges", "program": "VASP 6.6.1, with our DFT code for the band edges and the permittivity, and pydefect 0.10.1 for the correction", "known_error": "This sort of defect wasn't checked systematically, but donors' levels deeper than 0.1 eV were 0.4 eV from measured ones on average, and anion vacancies' 0.6 eV; formation energies were 0.5 eV off for Schottky and Frenkel pairs, nearly all in halides, and a like calculation of neutral oxygen vacancies was 0.8 eV off."}, "notes": ["The remaining notes are on the crystal's structure and ground state.", "r²SCAN puts Cu's and Ag's filled d levels too high, so such a compound's gap is typically 0.6 to 1.1 eV too narrow, and can close."], "caution": "Some of these results are doubtful; see the notes after them.", "values": {"host_band_gap_eV": 1.16, "stable_charges": [0, -1], "transition_levels": [{"charges": "0/-1", "above_valence_band_eV": 0.07, "below_conduction_band_eV": 1.08, "kind": "shallow acceptor"}], "formation_energy_with_fermi_level_at_valence_band_top_eV": {"0": 1.02, "-1": 1.09}, "formation_energy_with_fermi_level_in_mid_gap_eV": 0.51, "growth_for_these_energies": {"favours_the_defect": "most", "chemical_potentials_from_elements_at_0_K_eV": {"Cu": -0.33}, "in_equilibrium_with": ["the phases into which the crystal would decompose, in its place", "solid ZnS from the Materials Project", "solid Cu₃SnS₄ from Alexandria", "solid Sn₂S₃ from the Materials Project"]}, "opposite_growth": {"chemical_potentials_from_elements_at_0_K_eV": {"Cu": 0.0}, "in_equilibrium_with": ["the phases into which the crystal would decompose, in its place", "elemental Cu"], "adds_to_formation_energy_eV": 0.33}}, "structure": {"cell": {"a": 5.404, "c": 10.855}, "sites": [["Cu", "4d", 0, 0.5, 0.25], ["Zn", "2a", 0, 0, 0], ["Sn", "2b", 0, 0, 0.5], ["S", "8i", 0.2424, 0.2424, 0.1328]], "relaxed_in": "r²SCAN", "starting_structure": "a calculated one from the Materials Project"}, "ground_state": {"method": "r²SCAN", "program": "our DFT code", "energy_above_hull_meV_per_atom": 5, "magnetic_order": "none"}, "notes_on_the_results": {"notes": ["Charges from +1 to −1 were calculated, in a supercell of 48 atoms whose images lie 10.1 Å apart. There, at one mean-value k-point, away from Γ, VASP relaxed six defect structures with PBEsol, and then, with r²SCAN, the best at each charge that the defect held. A relaxation stops, often at its first step in the second functional, once it is predicted to gain under 4 meV more in the first or 8 meV in the second, and that gain is counted. One that runs out of steps may have up to 50 meV left. The size correction (after Kumagai and Oba) uses a static permittivity of 10.5 to 11.2 by axis, from our DFT code's perturbation theory with r²SCAN. That functional gives this crystal a direct gap of only 0.33 eV, so the permittivity is a rough one, from a coarse k-mesh that avoids the points of high symmetry.", "Aligned by the mean electrostatic potential, HSE06's valence-band top lies 0.68 eV below r²SCAN's, and its conduction-band bottom 0.12 eV above r²SCAN's, whose gap is 0.35 eV with the supercell's settings. These values leave out spin–orbit coupling, which hardly changes the ground state's gap. Unless it is said below, a deep level stays put while those edges move, so its depth changes by that edge's shift.", "The level (0/−1) is shallow: no deeper state of its hole was found by a search that began in PBEsol, and a hydrogen-like model with a calculated band mass of 0.65 free-electron masses binds it by roughly 0.074 eV.", "At a charge of −1, its 4 nearest S (at first 2.30 Å away) move about 0.05 Å inwards.", "These energies put the crystal 5 meV per atom above its competing phases of other formulas, which is within the functional's error, so it is taken as level with them, which narrows the chemical potentials' range or fixes them.", "With the Fermi level less than 0.06 eV below the conduction-band bottom its energy is below zero, so it would form until it had pushed the Fermi level back.", "Another form of this crystal is 3 meV per atom lower, so this one may be unstable to a distortion that this supercell can't hold."]}, "run_times": {"this_property": ["Our DFT code, HSE06 single point with band energies (8 atoms, 5×5×5 k-mesh, bands at 1 k-point): 46 s on 16 vCPUs (AMD EPYC).", "Our DFT code, r²SCAN single point with band energies (8 atoms, 147 k-points, bands at 4 k-points): 7 s on 4 vCPUs (AMD EPYC).", "Our DFT code, r²SCAN DFPT permittivity and Born charges with their ground state (8 atoms, 75 k-points): 5.6 min on 4 vCPUs (AMD EPYC).", "Our DFT code, r²SCAN DFPT Γ-point phonons with their ground state (8 atoms, 75 k-points): 5.6 min on 16 vCPUs (AMD EPYC).", "pydefect, finite-size charge corrections, 5 runs: 2 s each on 4 vCPUs (AMD EPYC), summing to 10 s.", "Its runs, timed or not, include those on the perfect crystal, and any on an element, but not those behind its hull of competing phases."]}}